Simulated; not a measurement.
{"material": "amorphous SiO₂/largely crystalline HfO₂ with an oxide layer of 75% W and 25% Ce", "family": "dipole layers between amorphous silica and largely crystalline hafnia", "design": {"dopant": "W", "codopant": "Ce", "share": 25}, "added_cations_1e14_per_cm2": {"Ce": 1.81, "W": 5.44}, "method": "Learned potentials made this structure. NEP89 quenched the two films, and PET-MAD relaxed them, and then, with every mass set to 25 u, melted the middle of the stack at 5000 K, held it at 3200 K for 4.5 ps, cooled it to 1400 K in 9 ps and then to 100 K, and relaxed it. r²SCAN at 500 eV (PAW, Γ point, dipole correction) then relaxed it for up to 12 steps, towards 0.12 eV/Å. Atoms tagged 0 stayed where the potentials put them, and those tagged 2 moved as one body. The undoped stacks' and crystalline oxides' values were calculated beforehand in the DFT code, with the same PAW files. A threshold shift is the vacuum step of a blank, which is the same stack with a layer of HfO₂, less this stack's.", "check_against_measurements": "This method missed its check: for six elements, differences between mean shifts were 0.32 V off, where 0.25 was allowed and predicting no change gives 0.44. That supports a large change's direction, and not its size. The other quantities are unchecked. No measured shift was compared for Ce. No measured shift was compared for W.", "limits": "There is no silicon channel, gate metal or fixed charge, and the layer was put at the interface by hand. The potentials have no explicit long-range electrostatics. PET-MAD's energies favour large dipoles more than r²SCAN's do, so it probably exaggerates differences between layers. The slab's free faces can set its gap. The melt's height is fixed by an assumed volume for each oxide, which the added thickness mostly repeats.", "note": "This is one small glass. Its step scatters from glass to glass by 0.6 to 1.2 V, depending on the layer, so only the mean of many is a prediction. A state's shares are as the DFT code divides it among the atoms, and another division would give other shares.", "zero_of_the_shifts": "The blank only adds HfO₂ to HfO₂, which should shift nothing, yet its vacuum step lies 0.26 ± 0.05 V from that of the stack with no layer, for an unknown cause. So the zero of these shifts is unsure by about that much, and those from the blank were mostly more negative than the measured ones.", "threshold_shift_of_all_cells_V": {"mean": -0.38, "standard_error": 0.066, "cells": 123, "mean_from_the_stack_with_no_layer": -0.108}, "r2SCAN": {"vacuum_step_hafnia_less_silica_eV": -0.719, "slab_gap_eV": 0.89, "highest_filled_state_shares": {"O": 0.95, "Si": 0.0, "Hf": 0.05, "Ce": 0.0, "W": 0.0}, "lowest_empty_state_shares": {"O": 0.04, "Si": 0.0, "Hf": 0.0, "Ce": 0.96, "W": 0.0}, "threshold_shift_V": -0.511, "largest_force_left_eV_per_angstrom": 0.249, "dopants": {"Ce": {"effective_coordination_number": 5.53, "oxygen_bond_angstrom": 2.28, "share_of_its_oxygens_on_Si": 0.08, "share_of_its_oxygens_on_Hf": 0.5}, "W": {"effective_coordination_number": 4.43, "oxygen_bond_angstrom": 1.827, "share_of_its_oxygens_on_Si": 0.07, "share_of_its_oxygens_on_Hf": 0.59}}, "Si_O_Si_bridges": 46, "oxygens_on_one_Si": 4, "O_O_bonds": 0}, "structure_from_the_learned_potentials": {"cell_angstrom": [10.5, 10.5, 31.0], "elements": "O Si O O Si Si O O O O O Si O Si O Si O O Si O O O O Si Si O Si O Si O Si O O O Si Si O O Si O O O Si O Si O Si Si Si O O O Si Si O O O Si O O O O O O O Si O O O O O O O O O Hf Hf O O O O O O O O Hf O O O O O O O Hf O O O O O O Hf Hf O O O O Hf O Hf Hf O O O Hf Hf O O O O Hf O O O Hf O Hf O O O Hf Hf Hf O Hf O Hf O Hf Hf Hf Hf O O Hf Ce O O W O W O O O W O O W O O O W Ce O O O O W O O O O O O O", "tags": "100000110010011000101101101111001010101110010001001100001110001000001010212211122222122112221212211112211111122111121221112122222222221111221111111111111111111111111111111111", "positions_angstrom": [[8.534, 9.665, 9.95], [5.124, 1.172, 6.481], [5.323, 3.706, 8.819], [8.865, 1.651, 6.184], [7.66, 2.62, 6.702], [10.136, 1.412, 7.154], [7.741, 0.518, 12.144], [3.628, 0.66, 10.612], [8.237, 4.099, 6.45], [4.528, 6.225, 8.825], [5.705, 7.8, 15.1], [8.641, 9.618, 8.31], [7.549, 8.554, 5.459], [3.453, 1.273, 12.121], [3.005, 2.832, 12.203], [0.167, 6.698, 8.845], [8.772, 8.165, 7.608], [3.753, 8.69, 9.286], [2.892, 10.012, 9.692], [9.89, 0.076, 8.032], [9.635, 4.252, 10.318], [5.027, 1.308, 12.708], [0.75, 8.021, 8.049], [7.715, 5.802, 12.996], [1.183, 9.829, 12.169], [2.434, 0.303, 8.344], [5.905, 7.94, 11.693], [7.186, 7.159, 12.278], [2.151, 3.717, 11.133], [3.241, 4.362, 10.16], [5.025, 7.752, 8.869], [9.002, 6.321, 5.64], [6.177, 1.576, 10.452], [10.246, 2.674, 8.182], [8.943, 0.317, 11.065], [6.013, 2.256, 9.016], [7.195, 3.923, 15.968], [3.163, 4.462, 7.421], [10.169, 2.827, 9.79], [1.213, 4.873, 11.791], [5.736, 9.545, 11.777], [3.552, 1.296, 6.1], [1.809, 5.321, 7.119], [2.324, 0.351, 12.821], [9.44, 5.14, 6.668], [1.423, 5.681, 8.672], [2.34, 0.419, 6.735], [10.245, 5.4, 11.295], [8.935, 7.883, 6.0], [7.305, 10.165, 7.586], [1.73, 9.426, 10.679], [4.539, 5.206, 14.397], [4.047, 4.688, 8.813], [1.264, 8.144, 6.499], [5.156, 1.198, 8.118], [0.493, 4.634, 6.399], [6.062, 7.732, 10.09], [6.178, 0.593, 11.745], [9.16, 1.719, 10.33], [9.471, 5.82, 8.146], [0.996, 1.225, 6.329], [10.416, 8.448, 5.596], [9.25, 5.598, 12.524], [2.024, 6.709, 6.253], [6.22, 2.295, 5.99], [6.49, 9.203, 6.538], [7.465, 2.416, 8.307], [5.609, 8.139, 7.393], [10.352, 6.794, 10.426], [2.268, 9.375, 6.212], [1.181, 2.652, 10.372], [5.518, 10.246, 5.803], [4.491, 5.055, 25.491], [3.386, 6.128, 19.467], [6.975, 10.304, 23.724], [8.45, 3.304, 25.11], [9.612, 6.877, 21.39], [3.155, 8.385, 21.505], [7.392, 1.44, 14.769], [1.725, 3.301, 23.725], [4.493, 8.553, 25.488], [6.972, 3.305, 23.728], [9.697, 3.313, 23.523], [4.493, 1.554, 25.488], [2.914, 3.365, 19.859], [5.86, 5.055, 24.018], [4.45, 10.306, 23.531], [8.19, 7.251, 19.884], [3.454, 3.673, 16.957], [1.725, 6.801, 23.727], [2.051, 1.549, 25.538], [9.745, 1.556, 25.477], [10.122, 5.393, 15.681], [0.612, 5.052, 24.01], [10.356, 0.845, 19.58], [7.305, 8.556, 25.539], [2.05, 5.049, 25.54], [0.443, 1.559, 21.868], [8.3, 6.646, 17.261], [5.649, 1.552, 21.904], [1.704, 5.02, 20.246], [0.615, 8.55, 24.007], [4.446, 6.806, 23.532], [5.78, 7.197, 19.933], [5.654, 5.054, 21.718], [8.287, 2.855, 19.653], [1.778, 1.605, 20.101], [1.484, 2.065, 17.852], [1.193, 9.088, 15.279], [0.615, 1.55, 24.007], [7.306, 1.553, 25.538], [2.719, 10.449, 19.829], [0.274, 6.545, 19.712], [9.678, 10.401, 21.328], [6.867, 1.395, 20.334], [2.051, 8.552, 25.538], [4.181, 1.088, 17.736], [6.974, 6.804, 23.728], [1.728, 10.302, 23.722], [9.874, 2.505, 18.246], [5.644, 8.504, 21.952], [8.381, 1.053, 17.529], [9.744, 5.057, 25.484], [9.472, 3.251, 21.422], [9.745, 8.553, 25.479], [8.451, 6.802, 25.111], [4.445, 3.31, 23.533], [9.698, 6.805, 23.522], [7.303, 5.054, 25.541], [3.196, 3.3, 25.117], [8.451, 10.303, 25.108], [5.862, 1.554, 24.016], [9.701, 10.305, 23.522], [3.197, 10.3, 25.114], [5.704, 10.097, 20.084], [4.298, 3.293, 21.41], [3.085, 5.095, 21.741], [4.253, 6.789, 21.37], [3.197, 6.8, 25.117], [5.863, 8.555, 24.016], [3.995, 10.184, 21.33], [8.083, 10.048, 19.981], [8.135, 8.495, 21.977], [0.063, 6.29, 17.711], [5.696, 3.27, 14.419], [3.139, 1.591, 21.686], [0.368, 5.107, 21.879], [2.999, 1.71, 16.693], [4.634, 7.354, 12.564], [6.974, 8.568, 20.569], [8.339, 1.494, 21.739], [0.332, 3.432, 19.898], [7.804, 6.185, 14.58], [4.348, 7.031, 14.429], [0.873, 8.77, 13.317], [9.918, 2.427, 15.989], [8.798, 1.065, 15.786], [2.902, 8.068, 14.725], [3.966, 2.097, 15.134], [5.442, 5.116, 18.084], [8.403, 5.321, 16.096], [6.929, 5.023, 19.75], [8.422, 5.014, 21.319], [9.79, 10.14, 15.319], [10.269, 0.058, 11.905], [6.834, 4.447, 12.932], [3.674, 5.284, 17.749], [0.656, 7.867, 16.706], [1.66, 5.171, 18.011], [3.704, 6.475, 16.48], [0.164, 8.624, 21.752], [5.729, 3.076, 19.915], [9.275, 4.444, 17.826], [2.143, 0.22, 15.964]]}, "structure_after_r2SCAN": {"cell_angstrom": [10.5, 10.5, 31.0], "elements": "O Si O O Si Si O O O O O Si O Si O Si O O Si O O O O Si Si O Si O Si O Si O O O Si Si O O Si O O O Si O Si O Si Si Si O O O Si Si O O O Si O O O O O O O Si O O O O O O O O O Hf Hf O O O O O O O O Hf O O O O O O O Hf O O O O O O Hf Hf O O O O Hf O Hf Hf O O O Hf Hf O O O O Hf O O O Hf O Hf O O O Hf Hf Hf O Hf O Hf O Hf Hf Hf Hf O O Hf Ce O O W O W O O O W O O W O O O W Ce O O O O W O O O O O O O", "tags": "100000110010011000101101101111001010101110010001001100001110001000001010212211122222122112221212211112211111122111121221112122222222221111221111111111111111111111111111111111", "positions_angstrom": [[8.529, 9.684, 9.953], [5.124, 1.172, 6.481], [5.323, 3.706, 8.819], [8.865, 1.651, 6.184], [7.66, 2.62, 6.702], [10.136, 1.412, 7.154], [7.759, 0.587, 12.166], [3.62, 0.654, 10.618], [8.237, 4.099, 6.45], [4.528, 6.225, 8.825], [6.105, 8.298, 14.825], [8.641, 9.618, 8.31], [7.549, 8.554, 5.459], [3.487, 1.258, 12.136], [3.025, 2.805, 12.197], [0.167, 6.698, 8.845], [8.772, 8.165, 7.608], [3.753, 8.69, 9.286], [2.891, 10.01, 9.698], [9.89, 0.076, 8.032], [9.696, 4.259, 10.333], [5.024, 1.213, 12.733], [0.75, 8.021, 8.049], [7.967, 6.058, 13.068], [1.201, 9.805, 12.192], [2.434, 0.303, 8.344], [6.055, 7.993, 11.616], [7.389, 7.308, 12.215], [2.198, 3.688, 11.127], [3.271, 4.354, 10.162], [5.025, 7.752, 8.869], [9.002, 6.321, 5.64], [6.173, 1.65, 10.479], [10.246, 2.674, 8.182], [8.955, 0.311, 11.092], [6.013, 2.256, 9.016], [7.799, 4.42, 16.134], [3.163, 4.462, 7.421], [10.208, 2.824, 9.795], [1.293, 4.865, 11.778], [5.842, 9.584, 11.611], [3.552, 1.296, 6.1], [1.809, 5.321, 7.119], [2.317, 0.37, 12.847], [9.44, 5.14, 6.668], [1.423, 5.681, 8.672], [2.34, 0.419, 6.735], [10.344, 5.41, 11.284], [8.935, 7.883, 6.0], [7.305, 10.165, 7.586], [1.74, 9.419, 10.697], [4.947, 5.59, 14.535], [4.047, 4.688, 8.813], [1.264, 8.144, 6.499], [5.156, 1.198, 8.118], [0.493, 4.634, 6.399], [6.13, 7.698, 10.031], [6.199, 0.634, 11.748], [9.228, 1.708, 10.363], [9.471, 5.82, 8.146], [0.996, 1.225, 6.329], [10.416, 8.448, 5.596], [9.44, 5.677, 12.557], [2.024, 6.709, 6.253], [6.22, 2.295, 5.99], [6.49, 9.203, 6.538], [7.465, 2.416, 8.307], [5.609, 8.139, 7.393], [10.396, 6.81, 10.424], [2.268, 9.375, 6.212], [1.227, 2.643, 10.344], [5.518, 10.246, 5.803], [5.282, 5.551, 25.476], [4.072, 6.635, 19.446], [7.767, 10.799, 23.709], [9.242, 3.8, 25.096], [10.379, 7.372, 21.384], [3.936, 8.906, 21.501], [7.824, 1.942, 14.923], [2.517, 3.796, 23.71], [5.284, 9.048, 25.473], [7.764, 3.801, 23.713], [10.489, 3.808, 23.508], [5.285, 2.05, 25.473], [3.668, 3.863, 19.834], [6.652, 5.551, 24.003], [5.242, 10.802, 23.516], [8.948, 7.726, 19.892], [4.32, 4.121, 16.939], [2.517, 7.296, 23.712], [2.842, 2.045, 25.523], [10.537, 2.052, 25.462], [10.682, 5.848, 15.65], [1.403, 5.547, 23.995], [11.079, 1.356, 19.553], [8.096, 9.051, 25.524], [2.841, 5.544, 25.525], [1.195, 2.038, 21.847], [8.886, 7.145, 17.265], [6.397, 2.039, 21.868], [2.44, 5.504, 20.241], [1.406, 9.046, 23.993], [5.238, 7.302, 23.518], [6.526, 7.699, 19.912], [6.415, 5.557, 21.683], [9.028, 3.37, 19.678], [2.523, 2.112, 20.105], [2.155, 2.597, 17.828], [1.556, 9.483, 15.231], [1.407, 2.046, 23.992], [8.097, 2.049, 25.523], [3.506, 10.99, 19.796], [1.004, 6.993, 19.689], [10.418, 10.874, 21.323], [7.622, 1.886, 20.304], [2.842, 9.048, 25.524], [4.799, 1.428, 17.392], [7.766, 7.299, 23.714], [2.519, 10.797, 23.707], [10.542, 2.988, 18.27], [6.43, 9.002, 21.932], [8.896, 1.566, 17.648], [10.535, 5.552, 25.469], [10.224, 3.736, 21.435], [10.537, 9.048, 25.464], [9.243, 7.298, 25.097], [5.237, 3.805, 23.518], [10.49, 7.301, 23.508], [8.095, 5.549, 25.526], [3.987, 3.796, 25.102], [9.243, 10.798, 25.094], [6.654, 2.049, 24.002], [10.493, 10.8, 23.508], [3.989, 10.796, 25.099], [6.453, 10.593, 20.056], [5.056, 3.796, 21.396], [3.841, 5.591, 21.727], [5.001, 7.294, 21.356], [3.989, 7.296, 25.102], [6.655, 9.05, 24.001], [4.76, 10.709, 21.32], [8.84, 10.523, 19.951], [8.91, 9.024, 21.951], [0.746, 6.679, 17.718], [6.063, 3.75, 14.819], [3.877, 2.11, 21.688], [1.13, 5.599, 21.87], [3.47, 2.09, 16.573], [4.812, 7.439, 12.534], [7.729, 9.062, 20.549], [9.086, 1.972, 21.721], [1.062, 3.923, 19.887], [8.228, 6.614, 14.584], [4.696, 7.427, 14.446], [1.008, 8.78, 13.399], [10.461, 2.84, 16.035], [9.257, 1.539, 15.894], [3.302, 8.538, 14.703], [4.162, 2.647, 14.951], [6.139, 5.703, 18.082], [8.97, 5.844, 16.09], [7.695, 5.529, 19.744], [9.18, 5.502, 21.32], [10.191, 10.591, 15.379], [10.252, -0.04, 11.945], [7.076, 4.717, 13.17], [4.379, 5.762, 17.749], [1.179, 8.309, 16.699], [2.371, 5.591, 17.969], [4.313, 7.0, 16.498], [0.938, 9.109, 21.721], [6.482, 3.579, 19.889], [9.947, 4.967, 17.871], [2.551, 0.646, 15.924]]}, "run_times": ["melt and quench of 2 cells with the learned potential PET-MAD, 64 runs (174 atoms): 2,205 to 5,605 s each on 4 vCPUs (AMD EPYC, Intel Xeon).", "r²SCAN relaxation, 128 runs (174 atoms): 479 to 16,549 s each on 16 vCPUs (AMD EPYC, Intel Xeon).", "HSE06 single point, 4 runs (174 atoms): 662 to 1,140 s each on 16 vCPUs (AMD EPYC, Intel Xeon)."]}